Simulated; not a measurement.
{"formula": "Cs3Rb3CdI8", "space_group": "R-3m", "property": "electric field gradients and quadrupole couplings", "method": {"name": "r²SCAN+rVV10", "program": "dft", "known_error": "In our tests on 74 crystals, 83 quadrupole couplings of various elements lay typically 10% from the measured ones, and within 25% four times in five, though small ones can be far off."}, "notes": ["The gradients are for atoms at rest. Vzz is the tensor's principal value of largest size. A coupling is the size of eQVzz/h, for the isotope's tabulated quadrupole moment Q (Stone, IAEA, INDC(NDS)-0833, 2021). A site's number counts its element's sites in the structure's order.", "Spin–orbit coupling is left out, which can move the gradients at and beside I. In our tests it moved some heavy elements' by next to nothing, and Bi's in Bi₂Se₃ by over half.", "The remaining notes are on the crystal's structure and ground state.", "The gap of a halide in r²SCAN+rVV10 is typically 25 to 35% too narrow, by our tests.", "With spin–orbit coupling a gap in r²SCAN+rVV10 is usually too narrow, so it needn't be nearer the real one than the gap without."], "caution": "Some of these results are doubtful; see the notes after them.", "values": {"sites": {"Cs": {"Vzz_1e21_V_per_m2": -5.01, "asymmetry": 0.94, "isotope": "133Cs", "quadrupole_coupling_size_MHz": 0.415, "highest_NQR_line_MHz": 0.081}, "Rb": {"Vzz_1e21_V_per_m2": 2.43, "asymmetry": 0.54, "isotope": "87Rb", "quadrupole_coupling_size_MHz": 7.85, "highest_NQR_line_MHz": 4.11}, "Cd": {"Vzz_1e21_V_per_m2": 0.21, "asymmetry": 0.0}, "I1": {"Vzz_1e21_V_per_m2": 1.15, "asymmetry": 0.0, "Vzz_axis": "along c", "isotope": "127I", "quadrupole_coupling_size_MHz": 19.2, "highest_NQR_line_MHz": 5.76}, "I2": {"Vzz_1e21_V_per_m2": 20.2, "asymmetry": 0.06, "Vzz_axis": "towards a neighbouring Cd", "isotope": "127I", "quadrupole_coupling_size_MHz": 336, "highest_NQR_line_MHz": 101}}}, "structure": {"cell": {"a": 10.282, "c": 26.316}, "sites": [["Cs", "9d", 0.5, 0, 0.5], ["Rb", "9e", 0.5, 0, 0], ["Cd", "3a", 0, 0, 0], ["I", "6c", 0, 0, 0.2552], ["I", "18h", 0.1404, 0.8596, 0.0663]], "relaxed_in": "r²SCAN+rVV10", "starting_structure": "a calculated one from the Alexandria database"}, "ground_state": {"method": "r²SCAN+rVV10", "program": "dft", "energy_above_hull_meV_per_atom": 57, "magnetic_order": "none"}, "notes_on_the_results": {"notes": ["By Löwdin's projections, I1's p orbital along the axis of Vzz holds 1.85 electrons, and the two across it 1.86 each on average; I2's p orbital along the axis of Vzz holds 1.82 electrons, and the two across it 1.88 each on average. These counts move charge from anions to cations, so they compare only between sites with like neighbours, and to about 0.03 electron. In our tests an imbalance of under 0.2 electron followed the gradient poorly.", "Where the asymmetry is near 1, Vzz's sign and axis say little."]}, "run_times": {"this_property": ["r²SCAN+rVV10 single point with electric field gradients (15 atoms, 4×4×4 k-mesh): 21 s on 16 vCPUs (Intel Xeon).", "r²SCAN+rVV10 single point (15 atoms, 4×4×4 k-mesh): 22 s on 16 vCPUs (Intel Xeon).", "Together these used 11 vCPU-minutes."]}}